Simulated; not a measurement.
{"formula": "Ti4Nb2In3N3", "space_group": "C2/c", "property": "Bader charges", "method": {"name": "r²SCAN, with Bader's analysis of the density", "program": "our DFT code", "known_error": "In our tests on over 100 crystals, our DFT code's and VASP's mean charges of an element differed by 0.01 e in the median, and by about 0.3 e at most, in perchlorates, where our DFT code's match a calculation with all the electrons."}, "notes": ["A Bader charge is not an oxidation state: in a salt it's usually smaller, and in an alloy it also counts how the atoms share the space.", "Our own script averages the atoms' charges, and gives any maximum of the density on a bond between two like atoms of a non-metal or metalloid to those atoms.", "Electrons between the atoms, as in an electride, count as an atom's unless the density has a maximum there."], "structure": {"cell": {"a": 9.262, "b": 5.361, "c": 14.523, "beta": 102.22}, "sites": [["Ti", "8f", 0.1097, 0.0862, 0.0801], ["Ti", "8f", 0.2248, 0.0813, 0.4199], ["Nb", "8f", 0.054, 0.4187, 0.9181], ["In", "4e", 0, 0.9183, 0.25], ["In", "8f", 0.1683, 0.4146, 0.2513], ["N", "4c", 0.25, 0.25, 0], ["N", "8f", 0.088, 0.2367, 0.5]], "relaxed_in": "r²SCAN", "starting_structure": "a calculated one from the Open Quantum Materials Database"}, "values": {"mean_charges_e": {"Ti": 1.43, "Nb": 1.04, "In": -0.72, "N": -1.87}, "mean_basin_volumes_Å3": {"Ti": 10.2, "Nb": 15.3, "In": 23.6, "N": 11.2}}, "ground_state": {"method": "r²SCAN", "program": "our DFT code", "energy_above_hull_meV_per_atom": 58, "magnetic_order": "none"}, "run_times": {"this_property": ["Our DFT code, r²SCAN single point with Bader charges (24 atoms, 243 k-points): 39 s on 16 vCPUs (Intel Xeon)."]}}